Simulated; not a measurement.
{"formula": "Tl2PbPuS4", "space_group": "P2/m", "property": "magnetic ordering temperature, exchange couplings and magnons", "method": {"name": "r²SCAN+rVV10 fit to collinear orders' energies, with a classical Monte Carlo", "program": "The DFT code and UppASD 6.0.2", "known_error": "Our tests had too few crystals with such spins to give its error."}, "notes": ["The couplings are from the energies of collinear orders, with the relaxed crystal held. 16 runs were made, in cells of up to 32 atoms. The k-meshes have 24 to 48 points.", "The Curie–Weiss temperature is much rougher than an ordering temperature, and can have the wrong sign where couplings compete.", "With the same couplings, quantum spins S would have mean-field and Curie–Weiss temperatures (S + 1)/S times as large as these classical ones.", "The remaining notes are on the crystal's structure and ground state.", "A partly filled 5f shell has several states in r²SCAN, and a calculation can end in one that is up to 0.1 eV per atom above the lowest, with another gap and another ranking of the magnetic orders.", "r²SCAN puts the filled 5f levels of plutonium too high and the empty ones too low, so the real gap may be much wider than r²SCAN's.", "r²SCAN+rVV10 can choose the wrong magnetic order, or give one to a crystal that really has none."], "caution": "Some of these results are doubtful; see the notes after them.", "values": {"neel_temperature_K": null}, "structure": {"cell": {"a": 7.191, "b": 4.124, "c": 7.658, "beta": 107.93}, "sites": [["Tl", "1a", 0, 0, 0], ["Tl", "1e", 0.5, 0.5, 0], ["Pb", "1f", 0, 0.5, 0.5], ["Pu", "1g", 0.5, 0, 0.5], ["S", "2m", 0.2651, 0, 0.7094], ["S", "2n", 0.2849, 0.5, 0.2969]], "relaxed_in": "r²SCAN+rVV10", "starting_structure": "a calculated one from the Alexandria database"}, "ground_state": {"method": "r²SCAN+rVV10", "program": "dft", "energy_above_hull_meV_per_atom": 18, "magnetic_order": "antiferromagnetic"}, "notes_on_the_results": {"notes": ["The fit is too poor for any of the figures below to be given as a value. Such a misfit comes from couplings of more than two spins, from orbitals that are filled differently in different orders, or from longer couplings than could be fitted.", "They are fitted to E = −Σ J e·e over pairs of unit vectors, so a positive J favours parallel spins. There are 5 couplings, out to 8.3 Å, which take in those of longer bonds. Of the couplings, 3 are too small to tell from none, and taken as none. The fit misses the energies by 0.82 meV per spin, where those energies span 6.5 meV per spin. The spins are Pu 4.0 μB, by the orders' net moments. Spin–orbit coupling is left out, and the functional describes the f moments of Pu badly, so what follows may be far from the truth.", "The chief couplings in meV, each with the first atom's number of such neighbours and how their spins lie: Pu–Pu −1.65 (2 at 4.12 Å, opposed), −0.77 (2 at 7.19 Å, opposed).", "All of one atom's couplings add up to: Pu +4.84 meV. In such a sum each counts as positive where it favours this order. In the model, parallel spins lie 4.8 meV per spin above this order, with the structure held.", "In the model this order is stable against every small turn, so no spiral, canting or other order lies lower.", "In a classical Monte Carlo (UppASD) it orders at 7.4 K, against 19 K in mean field. In one direction its order has next to no stiffness, since its layers or chains are hardly coupled or since couplings cancel, and a lone layer or chain of such spins never quite orders. So the Monte Carlo's figure is only an estimate: the temperature at which the order spreads across the finite sample that was simulated, or across one of its layers. Whether and where the real crystal orders would depend on its anisotropy and on quantum fluctuations, which are left out. The Curie–Weiss temperature is −19 K for these classical spins.", "Magnons, by UppASD's linear spin-wave theory without anisotropy: their band is 2.4 meV wide, and long waves travel at 1.5 km/s in the fastest direction. The long waves' speed in the slowest direction couldn't be settled.", "The remaining notes are on the crystal's structure and ground state.", "The ground state's moments on plutonium are the spins alone, without the orbital moments that spin–orbit coupling brings. The real moments on plutonium, and their order, may be quite different, or they may vanish."]}, "run_times": {"this_property": ["r²SCAN+rVV10 single point, 16 runs (spin-polarised): from 22 s (16 atoms, 48 k-points) to 3.9 min (32 atoms, 24 k-points) on 16 vCPUs, summing to 22 min.", "UppASD, classical Heisenberg Monte Carlo temperature scan with the model's ground state and spin waves (2 spins and 4 couplings per cell, supercells of some thousands of spins): 27 s on 16 vCPUs (AMD EPYC).", "Together these used 5.9 vCPU-hours."]}}